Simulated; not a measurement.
{"formula": "Cu15Al4Si", "space_group": "P4/mmm", "property": "Bader charges", "method": {"name": "r²SCAN, with Bader's analysis of the density", "program": "our DFT code", "known_error": "In our tests on over 100 crystals, our DFT code's and VASP's mean charges of an element differed by 0.01 e in the median, and by about 0.3 e at most, in perchlorates, where our DFT code's match a calculation with all the electrons."}, "notes": ["Sites are numbered by element in the order of the structure's list, and are given only where an element's atoms differ by 0.05 e or more.", "A Bader charge is not an oxidation state: in a salt it's usually smaller, and in an alloy it also counts how the atoms share the space.", "Our own script averages the atoms' charges, and gives any maximum of the density on a bond between two like atoms of a non-metal or metalloid to those atoms.", "Electrons between the atoms, as in an electride, count as an atom's unless the density has a maximum there."], "values": {"mean_charges_e": {"Cu": -0.43, "Al": 1.61, "Si": 0.01}, "charges_of_unlike_sites_e": {"Cu1": -0.01, "Cu2": -0.53, "Cu3": -0.54, "Cu4": -0.55, "Cu5": -0.27, "Cu6": -0.53}, "mean_basin_volumes_Å3": {"Cu": 13.2, "Al": 7.2, "Si": 13.4}}, "structure": {"cell": {"a": 3.633, "c": 18.161}, "sites": [["Cu", "1a", 0, 0, 0], ["Cu", "2e", 0, 0.5, 0.5], ["Cu", "2g", 0, 0, 0.1975], ["Cu", "2g", 0, 0, 0.3993], ["Cu", "4i", 0, 0.5, 0.0966], ["Cu", "4i", 0, 0.5, 0.2986], ["Al", "2h", 0.5, 0.5, 0.1983], ["Al", "2h", 0.5, 0.5, 0.3995], ["Si", "1c", 0.5, 0.5, 0]], "relaxed_in": "r²SCAN", "starting_structure": "a calculated one from the Alexandria database"}, "ground_state": {"method": "r²SCAN", "program": "our DFT code", "energy_above_hull_meV_per_atom": 14, "magnetic_order": "none"}, "run_times": {"this_property": ["Our DFT code, r²SCAN single point with Bader charges (20 atoms, 900 k-points): 39 s on 16 vCPUs (AMD EPYC)."]}}